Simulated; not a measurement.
{"material": "amorphous Ge₂₈As₁₅Se₅₇", "family": "infrared chalcogenide glasses", "design": {"base": "Se", "second": "As", "second_percent": 15, "third": "Ge", "third_percent": 28, "fourth": null, "fourth_percent": 0}, "nominal_atomic_percent": {"As": 15.0, "Ge": 28.0, "Se": 57.0}, "method": "One cell of this glass, which learned potentials quenched from the melt and DFT then relaxed. One cell's values scatter about the glass's. The melts were cooled under a load, which was chosen to bring six trial glasses near their measured densities. So fast a quench leaves more disorder than a real glass has, and the composition may really crystallise or unmix. VASP then calculated the cells in r²SCAN+rVV10 at one k-point, without spin. A cell counts as relaxed if no force is over 0.15 eV/Å. A learned potential proposes how the ions follow a strain or a field, and directions in which it slides are pinned. That can leave one cell's modulus a fifth too high. The moduli are Voigt's averages, an upper bound. Neighbours are counted within 0.4 Å of the sum of their covalent radii but not across four-membered rings, and their means are over the atoms. The mean bond length averages each kind of bond's median. The formation energy is from the elements' crystals and molecules, whose runs had their own cutoff and k-meshes, with no correction. The electrons' responses are plain r²SCAN's. The spectrum is of independent electrons on a finer mesh, with the empty bands raised by HSE06's shift. Tauc's line is fitted where α is 100,000 to 400,000 per cm. The index is at 1550 nm, from that spectrum alone. The index leaves out the defects' absorption, below the Tauc gap or under 0.25 eV in r²SCAN. A nearly gapless cell's index can be a fifth from the others'.", "check_against_measurements": {"summary": "Against measurements on chalcogenide films and glasses, this method's mean error, and its root-mean-square error in a change, were: density 3% low and 4% (32 cases, and 1 with no value); Young's modulus 14% low and 20% (32 cases); index 7% high and 11% (18 cases); dielectric constant κ 4% high and 24% (8 cases, and 2 with no value); Tauc gap 22% low and 29% (27 cases). Over amorphous materials of all sorts, they were 1% high and 2% for 50 bond lengths, and 1% high and 13% for 53 coordination numbers. Between like materials the Tauc gap did no better than predicting no change. There were too few cases to judge dielectric constant κ. No formation energy or thermal conductivity was compared.", "properties": {"density": {"bar": "met", "least_change_taken_as_resolved": "10%"}, "Young's modulus": {"bar": "missed, with an error in a change of 20%, against a bar of 13% and 44% for predicting no change", "least_change_taken_as_resolved": "22%"}, "refractive index": {"bar": "missed, with an error in a change of 11%, against a bar of 3.5% and 22% for predicting no change", "least_change_taken_as_resolved": "13%"}, "mean bond length": {"bar": "missed, with an error in a change of 2.7% among films, against a bar of 2% and 22% for predicting no change", "least_change_taken_as_resolved": "4%"}, "mean coordination number": {"bar": "missed, with an error in a change of 13% (15% among films), against a bar of 10% and 69% for predicting no change", "least_change_taken_as_resolved": "17%"}}, "failed": {"Tauc gap, between like materials": "an error in a change of 29%, against a bar of 9% and 24% for predicting no change"}}, "atoms_in_the_cell": {"As": 14, "Ge": 27, "Se": 55}, "density_g_per_cm3": 4.31, "youngs_modulus_gpa": 17.574, "mean_coordination": 2.708, "mean_bond_length_angstrom": 2.41, "formation_energy_ev_per_atom": -0.141, "static_dielectric_constant": 10.311, "refractive_index": 2.726, "tauc_gap_ev": 1.417, "bulk_modulus_gpa": 13.923, "shear_modulus_gpa": 6.814, "electronic_dielectric_constant": 7.034, "hse06_gap_between_levels_at_gamma_ev": 1.305, "failures": [], "structure_from_the_learned_potential": {"cubic_cell_side_angstrom": 14.078, "positions_angstrom": {"As": [[8.65, 10.047, 10.38], [6.677, 3.047, 3.74], [10.633, 14.059, 7.961], [6.967, 13.442, 5.986], [6.51, 8.714, 10.087], [7.744, 4.987, 2.457], [8.537, 3.485, 13.39], [12.366, 8.789, 4.205], [11.108, 4.77, 9.137], [7.122, 8.397, 7.727], [9.421, 3.359, 1.657], [8.399, 8.754, 0.902], [1.197, 3.076, 6.764], [14.072, 0.796, 6.872]], "Ge": [[2.979, 9.278, 9.474], [10.259, 11.375, 2.746], [0.976, 2.744, 9.196], [4.403, 6.419, 0.758], [10.533, 1.766, 11.214], [14.074, 10.644, 10.064], [6.047, 9.46, 1.278], [7.555, 5.335, 5.92], [2.483, 8.479, 3.274], [11.283, 10.714, 6.107], [0.928, 12.543, 13.372], [3.327, 0.037, 12.403], [3.242, 3.01, 10.315], [0.012, 2.589, 2.941], [5.155, 4.4, 12.235], [3.865, 0.298, 6.1], [13.275, 5.844, 4.218], [11.765, 10.418, 13.682], [1.816, 5.277, 1.857], [9.268, 10.774, 13.823], [8.677, 10.414, 6.861], [4.864, 7.641, 6.805], [13.142, 3.921, 10.348], [1.364, 8.599, 6.509], [2.027, 0.109, 2.987], [4.002, 11.669, 0.69], [12.404, 7.466, 10.995]], "Se": [[12.651, 8.259, 13.267], [12.427, 10.801, 1.868], [8.269, 6.337, 7.955], [8.226, 11.782, 8.78], [5.301, 4.243, 9.883], [12.781, 12.264, 12.586], [7.003, 11.125, 5.316], [1.319, 0.818, 13.409], [2.184, 2.554, 3.775], [7.841, 3.007, 5.874], [12.636, 7.109, 2.377], [5.305, 13.462, 7.734], [8.939, 6.134, 4.181], [2.139, 7.179, 0.47], [10.62, 12.59, 4.689], [8.082, 1.542, 2.501], [6.237, 2.956, 13.788], [12.448, 7.114, 6.009], [1.671, 10.63, 7.99], [0.469, 9.892, 4.515], [1.674, 11.42, 1.257], [5.435, 0.188, 4.283], [3.685, 9.262, 5.507], [12.245, 9.087, 9.344], [14.068, 4.072, 1.039], [12.536, 3.634, 4.452], [11.076, 13.761, 10.302], [9.437, 3.146, 9.598], [2.534, 11.993, 11.713], [4.885, 13.756, 0.072], [13.57, 0.364, 2.662], [5.192, 5.604, 5.656], [5.312, 7.589, 2.593], [5.042, 10.505, 9.545], [1.68, 6.06, 4.189], [10.423, 6.176, 10.986], [2.001, 13.191, 5.393], [5.338, 11.284, 2.61], [4.673, 9.802, 13.448], [3.508, 2.479, 7.015], [4.434, 0.951, 10.588], [12.323, 2.836, 12.303], [7.879, 11.516, 12.094], [2.878, 3.86, 12.53], [1.556, 8.947, 11.286], [9.157, 9.259, 3.095], [5.686, 6.639, 12.87], [11.908, 1.906, 7.284], [0.182, 5.951, 10.887], [3.96, 4.297, 1.731], [8.975, 1.199, 12.854], [9.114, 12.644, 1.16], [12.223, 12.223, 7.756], [0.738, 0.386, 9.141], [3.462, 7.091, 8.64]]}}, "structure_relaxed_by_dft": {"cubic_cell_side_angstrom": 14.15, "positions_angstrom": {"As": [[8.684, 10.118, 10.414], [6.572, 3.008, 3.783], [10.76, 14.116, 8.006], [7.043, 13.446, 6.019], [6.562, 8.757, 10.115], [7.679, 4.949, 2.443], [8.562, 3.509, 13.488], [12.432, 8.834, 4.234], [11.239, 4.738, 9.108], [7.148, 8.395, 7.744], [9.358, 3.273, 1.704], [8.418, 8.82, 0.841], [1.204, 3.049, 6.746], [0.025, 0.755, 6.878]], "Ge": [[2.978, 9.335, 9.544], [10.282, 11.378, 2.767], [0.987, 2.751, 9.21], [4.419, 6.498, 0.761], [10.594, 1.782, 11.258], [0.018, 10.768, 10.154], [6.069, 9.539, 1.275], [7.569, 5.314, 5.952], [2.443, 8.558, 3.362], [11.361, 10.704, 6.166], [0.909, 12.665, 13.465], [3.321, 0.079, 12.478], [3.235, 3.041, 10.361], [0.083, 2.61, 2.99], [5.154, 4.457, 12.287], [3.912, 0.276, 6.173], [13.377, 5.884, 4.251], [11.824, 10.459, 13.74], [1.825, 5.349, 1.857], [9.333, 10.856, 13.89], [8.732, 10.381, 6.881], [4.855, 7.638, 6.881], [13.24, 3.945, 10.41], [1.348, 8.677, 6.635], [2.106, 0.103, 3.01], [4.003, 11.778, 0.717], [12.48, 7.531, 10.988]], "Se": [[12.735, 8.311, 13.272], [12.461, 10.802, 1.889], [8.319, 6.332, 7.972], [8.362, 11.839, 8.777], [5.294, 4.281, 9.925], [12.812, 12.396, 12.744], [7.045, 11.132, 5.344], [1.304, 0.884, 13.456], [2.264, 2.576, 3.815], [7.799, 2.976, 5.895], [12.752, 7.183, 2.412], [5.395, 13.538, 7.785], [8.874, 6.13, 4.167], [2.143, 7.241, 0.467], [10.688, 12.563, 4.737], [7.896, 1.486, 2.479], [6.243, 3.024, 13.852], [12.506, 7.14, 6.031], [1.688, 10.755, 8.087], [0.495, 9.934, 4.573], [1.657, 11.552, 1.298], [5.509, 0.15, 4.343], [3.67, 9.282, 5.595], [12.34, 9.202, 9.374], [14.148, 4.103, 1.09], [12.685, 3.661, 4.512], [11.247, 13.862, 10.348], [9.532, 3.155, 9.615], [2.546, 12.082, 11.825], [4.893, 13.863, 0.076], [13.719, 0.37, 2.685], [5.196, 5.603, 5.746], [5.379, 7.648, 2.597], [5.061, 10.531, 9.563], [1.706, 6.086, 4.214], [10.515, 6.21, 10.913], [2.084, 13.203, 5.414], [5.387, 11.382, 2.613], [4.638, 9.907, 13.544], [3.532, 2.459, 7.055], [4.42, 0.976, 10.65], [12.36, 2.887, 12.36], [7.922, 11.58, 12.148], [2.869, 3.897, 12.578], [1.569, 9.014, 11.366], [9.181, 9.271, 3.065], [5.662, 6.71, 12.908], [12.011, 1.899, 7.289], [0.192, 6.007, 10.91], [3.964, 4.347, 1.709], [8.984, 1.225, 12.874], [9.2, 12.72, 1.183], [12.335, 12.261, 7.763], [0.798, 0.372, 9.167], [3.436, 7.129, 8.726]]}}, "run_times": ["melt and quench on a learned NEP in LAMMPS, and an anneal on PET-MAD-S 1.6, 6 runs (96 to 104 atoms): 1,084 to 1,409 s each on 4 vCPUs (AMD EPYC).", "r²SCAN+rVV10 relaxation in VASP, 6 runs (96 to 104 atoms): 362 to 4,520 s each on 16 vCPUs (AMD EPYC).", "r²SCAN response to a field in VASP, 4 runs (96 to 104 atoms): 1,426 to 3,274 s each on 16 vCPUs (AMD EPYC, Intel Xeon).", "r²SCAN+rVV10 force constants in VASP, 4 runs (96 to 104 atoms): 487 to 794 s each on 16 vCPUs (AMD EPYC, Intel Xeon).", "r²SCAN+rVV10 elastic constants in VASP, 6 runs (96 to 104 atoms): 646 to 1,366 s each on 16 vCPUs (AMD EPYC).", "HSE06 levels in VASP, 4 runs (96 to 104 atoms): 152 to 299 s each on 16 vCPUs (AMD EPYC, Intel Xeon).", "r²SCAN optical spectrum in VASP, 4 runs (96 to 104 atoms): 411 to 977 s each on 16 vCPUs (AMD EPYC, Intel Xeon)."]}